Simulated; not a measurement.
{"formula": "Mg6GaO8", "space_group": "Fm-3m", "property": "relaxed structure and formation energy", "method": {"name": "r²SCAN", "program": "dft", "known_error": "On oxides and halides in our tests, it missed measured formation enthalpies by 0.07 eV per atom and volumes by 1% on average. Its competing phases and elements may have used one too. Put on one zero, their energies agreed within 0.13 meV per atom in nine of ten, but about one magnetic run in fifty ended in another state."}, "notes": ["A learned potential took the relaxation's first steps, and DFT finished it. No distortion of lower symmetry was looked for, except any that an order of spins or orbitals brings, so the crystal may be unstable against one.", "The hull is built from a list of measured and predicted phases of these elements, in the same method. Most of those were relaxed by a learned potential and then loosely by DFT, which in a few left the potential's cell as it was.", "The states at the Fermi level are averaged over about 0.1 eV.", "A label such as O1 counts that element's sites, in the structure's order.", "The formation energy is relative to hcp Mg, α-Ga and O₂ molecules.", "Our list of phases has no other structure of this formula, so none was compared.", "r²SCAN can give a metal moments that are too large, or that the real one lacks, and can choose the wrong order."], "caution": "Some of these results are doubtful; see the notes after them.", "structure": {"cell": {"a": 8.4}, "sites": [["Mg", "24d", 0, 0.25, 0.25], ["Ga", "4a", 0, 0, 0], ["O", "8c", 0.25, 0.25, 0.25], ["O", "24e", 0.2342, 0, 0]], "relaxed_in": "r²SCAN", "before_relaxation": {"source": "a calculated one from the Alexandria database", "space_group": "Fm-3m", "cell": {"a": 8.503}, "sites": [["Mg", "24d", 0, 0.25, 0.25], ["Ga", "4a", 0, 0, 0], ["O", "8c", 0.25, 0.25, 0.25], ["O", "24e", 0.2348, 0, 0]]}}, "values": {"formation_energy_eV_per_atom": -2.634, "energy_above_hull_meV_per_atom": 106, "cohesive_energy_eV_per_atom": 5.02, "band_gap_eV": 0.0, "states_at_fermi_level_per_eV_per_atom": 0.27, "unenhanced_sommerfeld_coefficient_mJ_per_K2_per_mol_of_atoms": 0.63, "density_g_per_cm3": 3.85, "volume_Å3_per_atom": 9.88, "magnetic_order": "ferromagnetic", "kind_of_order_is_decided_in_this_method": false, "net_moment_μB_per_formula_unit": 1.0, "dimensions_of_bonding": 3, "is_polar": false, "nearest_neighbours_Å": {"Ga–O": 1.97, "Mg–O": 2.1}, "neighbours": {"Mg": "6 O at 2.10 Å [MgO₆ octahedron, angles 83 to 97°]", "Ga": "6 O at 1.97 Å [GaO₆ octahedron]", "O1": "6 Mg at 2.10 Å", "O2": "1 Ga at 1.97 Å and 4 Mg at 2.10 Å"}, "shortest_distances_of_other_pairs_Å": {"Mg–Mg": 2.97, "Mg–Ga": 2.97}, "lowest_mixture_of_other_formulas": [{"formula": "MgO", "space_group": "Fm-3m", "share_of_atoms": 0.733, "formation_energy_eV_per_atom": -2.973, "structure_is_from": "the Materials Project"}, {"formula": "MgGa2O4", "space_group": "P4_122", "share_of_atoms": 0.233, "formation_energy_eV_per_atom": -2.393, "structure_is_from": "OQMD"}, {"formula": "O2", "space_group": "C2/m", "share_of_atoms": 0.033, "formation_energy_eV_per_atom": -0.028, "structure_is_from": "the Materials Project"}], "energy_above_that_mixture_meV_per_atom": 106}, "notes_on_the_results": {"notes": ["A rougher run with slight opposed spins ended close enough in energy to parallel spins that those may not be the lowest, so the kind of order isn't decided.", "Through its 6 O, Mg shares edges with 8 Mg and 2 Ga, and corners with 6 Mg (Mg–O–Mg 173 to 180°). Through its 6 O, Ga shares edges with 12 Mg.", "Its Fermi level lies about 0.3 eV below a gap of about 5.1 eV, with 1 hole between them for every 15 atoms. The crystal's carriers and moments are those of holes in its anions' p bands. A functional without exact exchange spreads such holes too far, and so can a hybrid on the same symmetric structure. A real crystal would probably trap them, on single anions or in bonds between two, and not be a magnetic metal."]}, "run_times": {"relaxation_and_ground_state": ["The learned potential PET-MAD, first guess at the structure, which DFT may not use (15 atoms): 11 s on 4 vCPUs (Intel Xeon).", "r²SCAN single point, 9 runs (15 atoms): from 5 s (6×6×6 k-mesh, light settings) to 21 s (6×6×6 k-mesh, spin-polarised, light settings) on 4 vCPUs (AMD EPYC), summing to 1.8 min.", "r²SCAN single point, 5 runs (30 atoms, 108 k-points, spin-polarised, light settings): 5 to 12 s each on 16 vCPUs (AMD EPYC), summing to 47 s.", "r²SCAN relaxation (15 atoms, 7×7×7 k-mesh, spin-polarised, 5 steps): 10 s on 16 vCPUs (AMD EPYC).", "r²SCAN single point (15 atoms, 6×6×6 k-mesh, spin-polarised, light settings): 87 s on 4 vCPUs (AMD EPYC).", "r²SCAN single point with band energies, 2 runs (15 atoms, 9×9×9 k-mesh, spin-polarised): 7 s (bands at 68 k-points) and 7 s (bands at 2 k-points) on 16 vCPUs (AMD EPYC).", "Together these used 32 vCPU-minutes."]}}